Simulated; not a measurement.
{"title": "First ligand exchange, on hydroxylated monoclinic HfO₂(-111), with 2.3 terminal OH and 2.3 bridging OH per nm²: ZnCl₂ binds at O–H and loses Cl as HCl", "sort": "first ligand exchange", "process": "Steps of this sort occur in a precursor's half-cycle of atomic layer deposition. These molecules and this surface are one of many combinations that were calculated for comparison, and need not be a working process.", "equation": "O–H* + ZnCl₂ → O–ZnCl* + HCl", "notation": "A star marks what is bound to the surface.", "surface": "hydroxylated monoclinic HfO₂(-111), with 2.3 terminal OH and 2.3 bridging OH per nm²", "molecules": ["ZnCl₂, zinc dichloride", "HCl, hydrogen chloride"], "series": [{"series": "on several surfaces: ZnCl₂ binds at X–H and loses Cl as HCl", "what_changes": "the surface", "here": "hydroxylated monoclinic HfO₂(-111), with 2.3 terminal OH and 2.3 bridging OH per nm²"}, {"series": "on hydroxylated monoclinic HfO₂(-111), with 2.3 terminal OH and 2.3 bridging OH per nm²: ZnL₂ binds at O–H and loses L as HL", "what_changes": "the ligand L", "here": "Cl"}], "method": {"slab": "The slab was cut from the bulk crystal, with 3 trilayers, of which the lowest is held. Water was split on it, at places that were sought with the learned potential PET-MAD and ranked in r²SCAN+rVV10. Its back has the same ending, which is held too. The cell has r²SCAN+rVV10's own lattice constants. A terminal OH can lean over to bridge two Hf at almost no change of energy, so an adsorbate can move it. On the like face of ZrO₂ every OH is bridging. For this record DFT relaxed all but the 45 held atoms of the slab's 126 (Hf₃₆H₁₂O₇₈), in a periodic cell of 11.87 by 12.09 Å at 114° (1.31 nm²) that is 27.5 Å high. Any DFT that went into making the slab beforehand, as for its lattice constants, was done in our DFT code, another plane-wave PAW code.", "dft": "Plane-wave PAW DFT in VASP 6.6.1, with a cutoff of 500 eV, the Γ point alone, Gaussian smearing of 0.01 eV and a dipole correction. Each gas is one molecule in a box, at the same cutoff. The PAW datasets are VASP's Cl_h, H_GW, Hf_sv_GW, O_GW_new and Zn_GW, whose projectors are applied in real space on slabs. Structures were converged on r²SCAN+rVV10's own forces, to 0.03 eV/Å unless a doubt says otherwise, by our optimiser, in which a learned potential only chooses the next point. Each energy is then a single point from a fresh start, with its total moment held at a whole number. Where a closed shell on a slab had orbitals that polarise easily, or a narrow gap, a start with opposed moments was tried too, and a triplet if that won, if the gap was narrow or, in r²SCAN+rVV10, if one atom had filled and empty levels close together. A molecule with a small gap was tried at other total moments. Other methods began from r²SCAN+rVV10's moments, and on a slab kept an open shell's total. The lowest state is given, and that search can miss a lower one. The values in HSE06-D3(BJ), rev-vdW-DF2 and RPBE are such single points on r²SCAN+rVV10's structures, and not those methods' own minima or saddles. RPBE has no dispersion term, so can put a state that dispersion binds, as it does a large adsorbed molecule, far too high. Short launches in RPBE start each run, seed its spins, and print the charges of r²SCAN+rVV10's orbitals, which they then hold still. Their energies and forces, of which VASP can warn, aren't used.", "search": "Paths were searched with the potential PET-MAD (PET-MAD-S 1.6, learned from r²SCAN without spin), with D3(BJ) added. From 26 choices of reacting atoms it relaxed 224 poses with the bonds half made, tried to climb from 32 of them to saddles, and drove the bonds from 20 other starts, and found 12 paths, repeats included. The choices were of these sorts: at an OH bonded to one Hf, with that group's own hydrogen; at an OH bonded to two Hf, with that group's own hydrogen; at an OH bonded to two Hf, with the proton of a neighbour, an OH bonded to one Hf; at an OH bonded to one Hf, with the proton of a neighbour, an OH bonded to two Hf; at an O atom bonded to three Hf, with the proton of a neighbour, an OH bonded to two Hf; at an O atom bonded to three Hf, with the proton of a neighbour, an OH bonded to one Hf; at an OH bonded to one Hf, with that group's own hydrogen, from a start that also touches an O atom bonded to three Hf; at an OH bonded to two Hf, with that group's own hydrogen, from a start that also touches an OH bonded to one Hf; and 2 more. A second learned potential made 152 further searches for saddles and relaxed 200 poses of the adsorbed gas. The path that is given began as the second potential's proposal. 6 of the lowest paths were then tried in DFT. The record gives one that runs downhill from the gas if there is one, and otherwise the lowest, preferring those without side reactions. Each saddle has a negative curvature in DFT, and was followed down on both sides. A lower path, or another reaction altogether, may exist. Any barrier between the gas and the path's start wasn't searched for in DFT.", "zero_point_terms": "They are harmonic, from the vibrations of 6 atoms at and around the reacting bonds, with all the others held. Each is for r²SCAN+rVV10's own states, and needn't suit a method whose value is between others. DFT's are from central differences of 0.03 Å, which soften the turning of an X–H, so that a free H₂'s or HF's reads up to about 200i cm⁻¹. "}, "known_errors": ["This sort of step missed our check against measurements. Against 4 measured apparent activation energies, of silanes with silica's OH and of water with Al–CH₃, with zero-point terms added, r²SCAN+rVV10 was off by 0.27 eV on average (31% of their mean size), and too low in 2. On the same structures the error was 0.26 eV (30%) in HSE06-D3(BJ), 0.28 eV (33%) in rev-vdW-DF2, 0.48 eV (56%) in RPBE. Of 5 differences over 0.3 eV between those cases, r²SCAN+rVV10 had the right sign in 3, and was off by 0.45 eV (55%) on average. One reference was measured in supercritical CO₂, and one is our slope through two measured rates. No barrier of a metal precursor, or on a nitride, was checked. As a rough test of energies, one molecule's ligand exchanges in r²SCAN+rVV10 released this share of a whole cycle's measured heat, which includes the film's condensation: 72% for Al₂O₃. These checks, and any counts of repeated searches, are from calculations in our DFT code, another code. On our DFT code's structures for 81 cases, VASP's barriers and energies differed from that code's by a mean 0.016 eV in r²SCAN+rVV10 (1.4% of their mean size), by 0.009 eV or less in HSE06-D3(BJ) and RPBE (under 1%), and by 0.031 eV in rev-vdW-DF2 (3%). In the 38 quickest of 64 cases that were repeated whole, r²SCAN+rVV10's values differed by a median 0.013 eV (1%). But three of those searches ended with another path or site, and had values up to fourfold, or 1.5 eV, apart.", "In 97 random steps of this kind, searched with one potential, a second search with twice the tries found a path more than 0.1 eV lower, or one with no barrier, in 16, where barriers averaged 0.9 eV. Three slower ones hadn't ended, and neither search can find a mechanism that wasn't among its routes.", "In our DFT code, a finer k-mesh moved barriers and reaction energies by under 0.01 eV on average (under 1%), and by 0.17 eV at most.", "Energies are electronic ones, extrapolated to no smearing, with no zero-point, thermal or entropy terms and no spin–orbit coupling. They hold for this slab and coverage, and the slab's size wasn't varied for this case."], "doubts": ["Some of these results are doubtful; see the notes after them."], "reacting_bonds": {"site_and_mechanism": "at an OH bonded to one Hf, with that group's own hydrogen", "bonds_to_form": ["H124–Cl129", "Zn127–O121"], "bonds_to_break": ["O121–H124"], "bonds_free_to_break_or_stay": ["Zn127–Cl129"]}, "outcome": "One saddle was found on the path. The path's largest rise is from the adsorbed complex to the products apart.", "values": [{"quantity": "barrier", "definition": "The energy of the saddle less that of the adsorbed complex. The path itself starts 0.19 eV above the latter, and no barrier between those two was calculated.", "eV": {"r²SCAN+rVV10": 2.29, "HSE06-D3(BJ)": 2.38, "rev-vdW-DF2": 2.11, "RPBE": 2.11}, "agreement": "The slab's 3 methods with dispersion span 0.27 eV, or 12% of r²SCAN+rVV10's value.", "zero_point_term_to_add_eV": {"r²SCAN+rVV10": -0.11}}, {"quantity": "saddle's energy from the gas", "definition": "The energy of the saddle less that of the reactants apart. It's negative where the saddle lies below the gas's level.", "eV": {"r²SCAN+rVV10": -0.35, "HSE06-D3(BJ)": -0.29, "rev-vdW-DF2": -0.01, "RPBE": 1.25}, "agreement": "The slab's 3 methods with dispersion agree on the sign, and span 0.34 eV, or 97% of r²SCAN+rVV10's value. RPBE, without dispersion, has the opposite sign to r²SCAN+rVV10.", "zero_point_term_to_add_eV": {"r²SCAN+rVV10": -0.07}}, {"quantity": "reverse barrier", "definition": "The energy of the saddle less that of the path's end.", "eV": {"r²SCAN+rVV10": 0.06, "HSE06-D3(BJ)": 0.06, "rev-vdW-DF2": 0.09, "RPBE": 0.09}, "agreement": "The slab's 3 methods with dispersion span 0.03 eV.", "zero_point_term_to_add_eV": {"r²SCAN+rVV10": -0.02}}, {"quantity": "largest rise", "definition": "Each method's own largest rise from one state to a later one, between the reactants and the products, among the states that it calculated. In r²SCAN+rVV10 it's from the adsorbed complex to the products apart.", "eV": {"r²SCAN+rVV10": 2.94, "HSE06-D3(BJ)": 3.0, "rev-vdW-DF2": 2.63, "RPBE": 2.11}, "agreement": "The slab's 3 methods with dispersion span 0.37 eV, or 13% of r²SCAN+rVV10's value.", "zero_point_term_to_add_eV": {"r²SCAN+rVV10": -0.14}}, {"quantity": "adsorption energy", "definition": "The energy of the adsorbed complex less that of the reactants apart. It's negative where the gas binds, before it reacts. Only places near the reacting sites were searched.", "eV": {"r²SCAN+rVV10": -2.64, "HSE06-D3(BJ)": -2.67, "rev-vdW-DF2": -2.12, "RPBE": -0.86}, "agreement": "The slab's 3 methods with dispersion agree on the sign, and span 0.55 eV, or 21% of r²SCAN+rVV10's value. RPBE, without dispersion, has the same sign as r²SCAN+rVV10.", "zero_point_term_to_add_eV": {"r²SCAN+rVV10": 0.04}}, {"quantity": "reaction energy", "definition": "The energy of the products apart less that of the reactants apart. It's negative where the step releases energy. The surface after was relaxed from this path's end, and may not be in its lowest form.", "eV": {"r²SCAN+rVV10": 0.31, "HSE06-D3(BJ)": 0.33, "rev-vdW-DF2": 0.51, "RPBE": 1.15}, "agreement": "The slab's 3 methods with dispersion agree on the sign, and span 0.20 eV, or 65% of r²SCAN+rVV10's value. RPBE, without dispersion, has the same sign as r²SCAN+rVV10.", "zero_point_term_to_add_eV": {"r²SCAN+rVV10": -0.1}}, {"quantity": "reaction energy to the lowest product found", "definition": "The same equation's energy, to the lowest product of a separate search over sites and conformers, which a learned potential proposed and DFT relaxed. No path to that product was calculated. This case's series take this value. Its route or site, before it relaxed: at an OH bonded to one Hf, with the proton of a neighbour, an OH bonded to two Hf. In it O115 is bonded to Zn127, Hf92 and Hf108; O121 is bonded to H124, Zn127 and Hf97; Zn127 is bonded to O121, O115, Cl128 and O95.", "eV": {"r²SCAN+rVV10": -0.23, "HSE06-D3(BJ)": -0.23, "rev-vdW-DF2": 0.01, "RPBE": 0.65}, "agreement": "The slab's 3 methods with dispersion lie on both sides of zero, and span 0.24 eV, or 104% of r²SCAN+rVV10's value. RPBE, without dispersion, has the opposite sign to r²SCAN+rVV10."}, {"quantity": "reaction energy before anything leaves", "definition": "The energy of the path's end less that of the reactants apart.", "eV": {"r²SCAN+rVV10": -0.41, "HSE06-D3(BJ)": -0.35, "rev-vdW-DF2": -0.1, "RPBE": 1.16}, "agreement": "The slab's 3 methods with dispersion agree on the sign, and span 0.31 eV, or 76% of r²SCAN+rVV10's value. RPBE, without dispersion, has the opposite sign to r²SCAN+rVV10.", "zero_point_term_to_add_eV": {"r²SCAN+rVV10": -0.05}}, {"quantity": "desorption energy of what leaves", "definition": "The energy of the products apart less that of the path's end. It includes the surface's relaxation afterwards, and no barrier to it was searched for.", "eV": {"r²SCAN+rVV10": 0.71, "HSE06-D3(BJ)": 0.68, "rev-vdW-DF2": 0.61, "RPBE": 0.0}, "agreement": "The slab's 3 methods with dispersion agree on the sign, and span 0.10 eV, or 14% of r²SCAN+rVV10's value.", "zero_point_term_to_add_eV": {"r²SCAN+rVV10": -0.06}}], "rate_constants": {"about": "log₁₀ of rates in s⁻¹ over one saddle at one site, by harmonic transition-state theory. Each takes its method's energies, and r²SCAN+rVV10's quantum vibrations of the atoms that the zero-point terms cover, with those under 50 cm⁻¹ raised to that. The spread is that of the methods with dispersion. It isn't the whole error, since tunnelling, other paths, anharmonic motion and the other atoms' entropy are left out. None is given where a barrier is too low for the theory, or from a molecule that the method binds by under 3kT. They haven't been checked against measurements, and aren't rates of growth or etching.", "tables": [{"of": "From the adsorbed complex over the saddle. The molecule can desorb instead, so this doesn't rank gases by how readily they react. The products lie above this saddle, so the whole step can be far slower.", "rates": [{"celsius": 100, "log10_per_second": {"r²SCAN+rVV10": -16.2, "HSE06-D3(BJ)": -17.5, "rev-vdW-DF2": -13.8, "RPBE": -13.8}, "spread_in_decades": 3.7}, {"celsius": 200, "log10_per_second": {"r²SCAN+rVV10": -9.9, "HSE06-D3(BJ)": -10.9, "rev-vdW-DF2": -8.0, "RPBE": -7.9}, "spread_in_decades": 2.9}, {"celsius": 300, "log10_per_second": {"r²SCAN+rVV10": -5.8, "HSE06-D3(BJ)": -6.6, "rev-vdW-DF2": -4.2, "RPBE": -4.2}, "spread_in_decades": 2.4}, {"celsius": 400, "log10_per_second": {"r²SCAN+rVV10": -2.9, "HSE06-D3(BJ)": -3.6, "rev-vdW-DF2": -1.5, "RPBE": -1.5}, "spread_in_decades": 2.1}]}, {"of": "Backwards from the path's end over the saddle. The molecule can desorb instead, so this doesn't rank gases by how readily they react.", "rates": [{"celsius": 100, "log10_per_second": {"r²SCAN+rVV10": null, "HSE06-D3(BJ)": null, "rev-vdW-DF2": 11.7, "RPBE": null}}, {"celsius": 200, "log10_per_second": {"r²SCAN+rVV10": null, "HSE06-D3(BJ)": null, "rev-vdW-DF2": 12.0, "RPBE": null}}, {"celsius": 300, "log10_per_second": {"r²SCAN+rVV10": null, "HSE06-D3(BJ)": null, "rev-vdW-DF2": 12.1, "RPBE": null}}]}]}, "notes": ["HSE06-D3(BJ)'s exact exchange is on VASP's coarser grid (PRECFOCK = Fast). "], "states": {"about": "All of these are r²SCAN+rVV10's, unless a key names another method. An atom's number is its place in the cell, and a bonded neighbour is any atom within about 1.3 times the sum of the covalent radii, which at a saddle can be a mere contact. Energies count from the surface before the step, with any arriving gas far away. An imaginary wavenumber is from DFT's curvature along a direction that the optimiser's model gave, so its size is roughly a lower limit. Stiff vibrations are the harmonic ones above 1300 cm⁻¹, of the atoms around the reacting bonds alone. A slab's gap and edges are those of the whole thin slab at its k-points, surface states and underside included, so they aren't the material's own. Where a molecule has no bound empty level, its LUMO is a state of its box. The dipole is the whole cell's, and is positive where its positive end is on top. Bader's charges are from VASP's smooth valence density, in basins that critic2 found, and in tests lay up to 0.23 e from those of our DFT code (about 6% of Si's, and 10% of H's). ", "in_order": [{"state": "the surface before the step", "is": "a minimum", "lengths_Å": {"O121–H124": 0.96}, "stiff_vibrations_per_cm": [3812], "bonded_neighbours_Å": {"O121": "H124 0.96, Hf97 2.04", "H124": "O121 0.96"}, "bader_charges_e": {"O121": -1.29, "H124": 0.61}, "gap_eV": {"r²SCAN+rVV10": 4.84, "HSE06-D3(BJ)": 5.93}, "band_edges_from_the_vacuum_eV": {"r²SCAN+rVV10": {"highest_filled": -7.02, "lowest_empty": -2.18}, "HSE06-D3(BJ)": {"highest_filled": -7.75, "lowest_empty": -1.82}}, "dipole_e_Å": 0.01}, {"state": "the arriving gas", "is": "a molecule of ZnCl₂", "lengths_Å": {"Zn127–Cl129": 2.06}, "bonded_neighbours_Å": {"Zn127": "Cl128 2.06, Cl129 2.06", "Cl129": "Zn127 2.06"}, "bader_charges_e": {"Zn127": 1.06, "Cl129": -0.53}, "homo_lumo_gap_eV": {"r²SCAN+rVV10": 5.9, "HSE06-D3(BJ)": 6.79}}, {"state": "the adsorbed complex", "is": "a minimum off the path, the lowest that was found with the gas whole, which may lie at another site", "energy_eV": -2.64, "lengths_Å": {"Zn127–Cl129": 2.22, "Zn127–O121": 1.99, "Cl129–Hf107": 2.72}, "stiff_vibrations_per_cm": [3808], "bonded_neighbours_Å": {"Hf107": "O96 2.01, O83 2.07, O116 2.14, O85 2.16, O114 2.20, O109 2.24, Cl129 2.72", "O121": "H124 0.96, Zn127 1.99, Hf97 2.17", "Zn127": "O121 1.99, O109 2.03, Cl128 2.19, Cl129 2.22", "Cl129": "Zn127 2.22, Hf107 2.72"}, "bader_charges_e": {"Hf107": 2.65, "O121": -1.29, "Zn127": 1.2, "Cl129": -0.63, "sum over the atoms from the gas": -0.05}, "gap_eV": {"r²SCAN+rVV10": 4.81, "HSE06-D3(BJ)": 5.89}, "dipole_e_Å": -0.06, "other_bonds_since_the_reactants": "Hf100–Cl128, Hf107–Cl129 and O109–Zn127 formed"}, {"state": "the path's start", "is": "a minimum", "energy_eV": -2.45, "lengths_Å": {"H124–Cl129": 4.06, "Zn127–O121": 1.91, "O121–H124": 0.96, "Zn127–Cl129": 2.25}, "other_bonds_since_the_reactants": "O95–Zn127, Hf101–Cl129 and Hf108–Cl128 formed"}, {"state": "the saddle", "is": "a saddle", "energy_eV": -0.35, "lengths_Å": {"H124–Cl129": 1.3, "Zn127–O121": 1.81, "O121–H124": 2.47, "Zn127–Cl129": 2.95}, "angles_deg": {"O121–H124–Cl129": 112, "Zn127–Cl129–H124": 79, "H124–O121–Zn127": 87, "Cl129–Zn127–O121": 81}, "imaginary_wavenumber_per_cm": 279, "stiff_vibrations_per_cm": [2763], "bonded_neighbours_Å": {"O121": "Zn127 1.81, Hf97 1.95", "H124": "Cl129 1.30", "Zn127": "O121 1.81, O115 2.18, O95 2.25, Cl128 2.21", "Cl129": "H124 1.30, Hf101 3.01"}, "bader_charges_e": {"O121": -1.2, "H124": 0.4, "Zn127": 1.21, "Cl129": -0.38}, "gap_eV": {"r²SCAN+rVV10": 4.25, "HSE06-D3(BJ)": 5.33}, "dipole_e_Å": -0.03, "other_bonds_since_the_reactants": "O95–Zn127, Hf101–Cl129, Hf108–Cl128 and O115–Zn127 formed"}, {"state": "the path's end", "is": "a minimum", "energy_eV": -0.41, "lengths_Å": {"H124–Cl129": 1.32, "Zn127–O121": 1.8, "O121–H124": 3.56, "Zn127–Cl129": 3.2}, "stiff_vibrations_per_cm": [2418], "bonded_neighbours_Å": {"O121": "Zn127 1.80, Hf97 1.94", "H124": "Cl129 1.32", "Zn127": "O121 1.80, O115 2.21, O95 2.25, Cl128 2.19", "Cl129": "H124 1.32, Hf101 3.04"}, "bader_charges_e": {"O121": -1.18, "H124": 0.41, "Zn127": 1.2, "Cl129": -0.41}, "gap_eV": {"r²SCAN+rVV10": 4.2, "HSE06-D3(BJ)": 5.29}, "dipole_e_Å": -0.1, "other_bonds_since_the_reactants": "O95–Zn127, Hf101–Cl129, Hf108–Cl128 and O115–Zn127 formed"}, {"state": "the surface after the step", "is": "a minimum", "lengths_Å": {"Zn127–O121": 1.79}, "bonded_neighbours_Å": {"O121": "Zn127 1.79, Hf97 1.94", "Zn127": "O121 1.79, O115 2.16, O95 2.29, Cl128 2.19"}, "bader_charges_e": {"O121": -1.18, "Zn127": 1.2}, "gap_eV": {"r²SCAN+rVV10": 4.26, "HSE06-D3(BJ)": 5.33}, "band_edges_from_the_vacuum_eV": {"r²SCAN+rVV10": {"highest_filled": -6.56, "lowest_empty": -2.3}, "HSE06-D3(BJ)": {"highest_filled": -7.26, "lowest_empty": -1.93}}, "dipole_e_Å": -0.08, "other_bonds_since_the_reactants": "O95–Zn127, Hf108–Cl128 and O115–Zn127 formed"}, {"state": "the leaving gas", "is": "a molecule of HCl", "lengths_Å": {"H124–Cl129": 1.28}, "stiff_vibrations_per_cm": [2974], "bonded_neighbours_Å": {"H124": "Cl129 1.28", "Cl129": "H124 1.28"}, "bader_charges_e": {"H124": 0.29, "Cl129": -0.29}, "homo_lumo_gap_eV": {"r²SCAN+rVV10": 7.8, "HSE06-D3(BJ)": 8.31}}]}, "structures": {"about": "Positions in Å of the reacting groups and the atoms that hold them, with the vacuum along +z. The slab is periodic in its plane, so two bonded atoms may be printed a cell apart. The minima and saddles are r²SCAN+rVV10's.", "the path's start": "O95 6.31 8.77 15.16; Hf97 8.31 9.31 14.77; Hf101 5.12 10.64 14.92; Hf108 4.94 7.12 15.13; O115 6.77 6.28 16.07; O121 8.17 9.12 16.89; H124 8.96 8.92 17.40; Zn127 6.32 8.83 17.28; Cl128 4.78 7.30 17.85; Cl129 5.39 10.85 17.60", "the saddle": "O95 6.28 8.71 15.04; Hf97 8.33 9.32 14.89; Hf101 5.14 10.59 14.84; Hf108 4.91 7.13 15.09; O115 6.78 6.29 16.14; O121 8.24 9.20 16.83; H124 6.86 11.20 17.29; Zn127 6.77 8.21 17.17; Cl128 4.82 7.43 17.88; Cl129 5.70 10.89 17.78", "the path's end": "O95 6.28 8.72 15.04; Hf97 8.33 9.32 14.88; Hf101 5.15 10.59 14.84; Hf108 4.92 7.14 15.10; O115 6.76 6.30 16.14; O121 8.30 9.14 16.81; H124 6.52 12.19 17.16; Zn127 6.79 8.25 17.19; Cl128 4.85 7.55 17.92; Cl129 5.80 11.24 17.73"}, "notes_on_the_results": {"doubts": ["This path's product lies 0.5 eV above the lowest that was found in r²SCAN+rVV10, so the rise to it is this path's alone, and the step's may be far lower."]}, "run_times": ["search for the step's paths with the learned potential PET-MAD and D3(BJ) (129 atoms): 6,725 s on 16 vCPUs (AMD EPYC).", "first guesses at the step's saddles with the learned potential PET-MAD and D3(BJ) (129 atoms): 566 s on 16 vCPUs (AMD EPYC).", "searches for saddles and their ends with a learned potential, and not DFT, 3 runs (129 atoms): 31 to 593 s each on one shared H100.", "turning groups about their bonds, with no energies: 3 s on 4 vCPUs (AMD EPYC).", "relaxations with a learned potential, and not DFT, 2 runs (127 to 129 atoms): 42 to 56 s each on one shared H100.", "checks of the proposed structures with the learned potential PET-MAD and D3(BJ), 2 runs (129 atoms): 35 to 226 s each on 8 vCPUs (AMD EPYC).", "r²SCAN+rVV10 relaxation in VASP, with the learned potential PET-MAD choosing the steps, 12 runs (126 to 129 atoms): 514 to 1,408 s each on 32 vCPUs (AMD EPYC, Intel Xeon).", "r²SCAN+rVV10 single point in VASP, after a rough start in RPBE, 15 runs (126 to 129 atoms): 471 to 1,320 s each on 32 vCPUs (AMD EPYC, Intel Xeon).", "r²SCAN+rVV10 relaxation of a molecule in VASP, with the learned potential PET-MAD choosing the steps, 2 runs (2 to 3 atoms): 86 to 257 s each on 8 vCPUs (AMD EPYC).", "r²SCAN+rVV10 single point of a molecule in VASP, after a rough start in RPBE, 2 runs (2 to 3 atoms): 127 to 195 s each on 8 vCPUs (AMD EPYC).", "r²SCAN+rVV10 search for saddles and their ends in VASP, with the learned potential PET-MAD choosing the steps (129 atoms): 12,131 s on 32 vCPUs (Intel Xeon).", "search for the lowest product with the learned potential PET-MAD and D3(BJ) (129 atoms): 793 s on 16 vCPUs (AMD EPYC).", "rev-vdW-DF2 single point in VASP, after a rough start in RPBE, 6 runs (126 to 129 atoms): 479 to 1,236 s each on 16 vCPUs (AMD EPYC, Intel Xeon).", "RPBE single point in VASP, after a rough start in RPBE, 6 runs (126 to 129 atoms): 301 to 943 s each on 16 vCPUs (AMD EPYC, Intel Xeon).", "HSE06-D3(BJ) single point in VASP, after a rough start in RPBE, 6 runs (126 to 129 atoms): 1,028 to 2,837 s each on 32 vCPUs (AMD EPYC).", "rev-vdW-DF2 single point of a molecule in VASP, after a rough start in RPBE, 2 runs (2 to 3 atoms): 35 to 51 s each on 8 vCPUs (AMD EPYC).", "RPBE single point of a molecule in VASP, after a rough start in RPBE, 2 runs (2 to 3 atoms): 20 to 28 s each on 8 vCPUs (AMD EPYC).", "HSE06-D3(BJ) single point of a molecule in VASP, after a rough start in RPBE, 2 runs (2 to 3 atoms): 24 to 51 s each on 8 vCPUs (AMD EPYC).", "r²SCAN+rVV10 force constants by finite differences in VASP, 5 runs (126 to 129 atoms): 3,746 to 7,605 s each on 32 vCPUs (AMD EPYC, Intel Xeon).", "r²SCAN+rVV10 force constants by finite differences in VASP, 2 runs (2 to 3 atoms): 218 to 631 s each on 8 vCPUs (AMD EPYC)."]}